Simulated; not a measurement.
{"material": "Ag₃Sn on ZnO(000-1)", "family": "contacts to zinc oxide and gallium oxide", "design": {"semiconductor": "ZnO", "face": "(000-1)", "contact": "Ag3Sn"}, "name": "Ag₃Sn on ZnO(000-1)", "semiconductor": "ZnO", "semiconductor_face": "(000-1)", "contact": "Ag3Sn", "contact_structure": "relaxed from COD 9011118", "contact_space_group": "Pmmn", "spin": "none, so any magnetic order is left out", "terminating_element": null, "segregated_element": null, "method": "Periodic cells of alternating semiconductor and contact, each with two interfaces and its own orientation of the contact, which takes the strain. The learned potential PET-MAD chose each cell's endings and arrangement. Our DFT code then relaxed all but the semiconductor's middle in r²SCAN (PAW, 480 eV). A barrier joins r²SCAN's Fermi level to the bulk's HSE06 band edges through the electrostatic potential in that middle, with spin–orbit coupling in the valence edge. It is the named face's, and the interface energy is the mean of that face's and the opposite one's. The interface energy is against the bulk semiconductor and the strained contact, whose strain energy is the learned potential's, at the chemical potentials given, which are in the middle of any range that is left free, and against the pure element for any added atoms. That with no reservoir has each cell at the potentials that favour it least, of those that the two crystals allow. A relaxation has settled once its forces are under 0.12 eV/Å and the next step promises under 0.03 eV, or once they are under 0.35 eV/Å and two steps have gained under 0.03 eV.", "check_against_measurements": {"summary": "This method failed its comparison with measurements on such contacts. Against published electron barriers of 28 contacts on ZnO and β-Ga₂O₃, it was 0.57 eV off (root mean square), and 0.28 eV too low on average. The difference between two contacts was 0.75 eV off, which is worse than the 0.25 eV of predicting none, as it makes barriers vary with the metal far more than measured ones do. Compounds and interface energies are unchecked. That comparison came before the search was made to favour stoichiometric faces, and a rerun of most of its cases was still worse than predicting none. The calculated gaps of ZnO and β-Ga₂O₃ are only 2.50 and 4.19 eV, against a measured 3.35 (as quoted in Allen's thesis, University of Canterbury, 2008) and 4.88 (as quoted by Mock et al., Physical Review B 96, 245205, 2017), so hole barriers are probably too low. So these values are this method's, and aren't known to be a real contact's.", "properties": {}}, "notes": ["on this polar face the barrier is rough, as the potential's slope in the semiconductor's middle is followed in a straight line to the face", "every interface is clean and at 0 K; the search lets the outer 3 to 4 Å of each crystal mix, which for a reactive metal can take up most or all of the contact, as that may be only 11 Å thick", "the search is short and can miss the lowest arrangement, and the barriers have no image lowering or band bending", "the k-mesh is shifted to leave out the zone's centre, so states at a band's very edge aren't sampled; a negative barrier means that the Fermi level lies in the band, and its size is rough", "VASP supplied the band edges' small steps from the k-mesh to the true extrema, and the spin–orbit shift", "in choosing the cells, any more or less O than a stoichiometric face has was priced at whichever end of the semiconductor's range of chemical potentials favours it least", "the search could add or remove outer atoms, so the element that meets the contact needn't be the one that usually ends this face"], "caution": "Some of these results are doubtful; see the notes after them.", "electron_barrier_eV": 0.47, "hole_barrier_eV": 2.03, "hse06_band_gap_eV": 2.5, "interface_energy_J_per_m2": 0.92, "interface_energy_with_no_reservoir_J_per_m2": 0.92, "values_are": "means over the cells", "cells_without_a_result": 0, "barrier_standard_error_eV": 0.23, "barrier_standard_error_is": "from these cells' scatter", "chemical_potentials_against_the_elements_eV": {"Zn": -1.64, "O": -1.64, "Ag": -0.01, "Sn": -0.03}, "cells": [{"contact_face": "(001)", "contact_strains_percent": [1.3, -6.9], "area_angstrom2": 54.5, "formula": "Ag34O54Sn12Zn54", "electron_barrier_eV": 0.69, "hole_barrier_eV": 1.81, "interface_energy_J_per_m2": 1.02, "rough_electron_barrier_at_the_opposite_face_eV": -0.23, "k_mesh": [6, 4, 1], "largest_force_eV_per_angstrom": 0.068, "relaxation_settled": true, "thickest_mixed_layer_angstrom": 0.0, "contact_atoms": 46, "contact_atoms_over_3.6_angstrom_from_the_semiconductors": 32, "structure_from_the_learned_potential": {"lattice_angstrom": [[4.858, 2.805, 0.0], [-4.858, 8.415, 0.0], [-1.93, 4.399, 39.792]], "species": ["Ag", "Ag", "Sn", "Sn", "Sn", "Sn", "Ag", "Ag", "Ag", "Ag", "Ag", "Ag", "Zn", "Zn", "Zn", "Zn", "Zn", "Zn", "O", "O", "O", "O", "O", "O", "Zn", "Zn", "Zn", "Zn", "Zn", "Zn", "O", "O", "O", "O", "O", "O", "Zn", "Zn", "Zn", "Zn", "Zn", "Zn", "O", "O", "O", "O", "O", "O", "Zn", "Zn", "Zn", "Zn", "Zn", "Zn", "O", "O", "O", "O", "O", "O", "Zn", "Zn", "Zn", "Zn", "Zn", "Zn", "O", "O", "O", "O", "O", "O", "Zn", "Zn", "Zn", "Zn", "Zn", "Zn", "O", "O", "O", "O", "O", "O", "Zn", "Zn", "Zn", "Zn", "Zn", "Zn", "O", "O", "O", "O", "O", "O", "Zn", "Zn", "Zn", "Zn", "Zn", "Zn", "O", "O", "O", "O", "O", "O", "Zn", "Zn", "Zn", "Zn", "Zn", "Zn", "O", "O", "O", "O", "O", "O", "Ag", "Ag", "Sn", "Sn", "Ag", "Ag", "Sn", "Sn", "Ag", "Ag", "Ag", "Ag", "Ag", "Ag", "Ag", "Ag", "Ag", "Ag", "Ag", "Ag", "Sn", "Sn", "Sn", "Sn", "Ag", "Ag", "Ag", "Ag", "Ag", "Ag", "Ag", "Ag", "Ag", "Ag"], "cartesian_positions_angstrom": [[-0.409, 0.727, -15.734], [-2.83, 4.918, -15.734], [2.013, 2.144, -15.652], [-0.389, 6.301, -15.649], [-1.607, 2.831, -13.834], [-4.039, 7.036, -13.703], [-1.614, 8.436, -13.624], [0.832, 4.238, -13.141], [0.816, 1.416, -13.032], [3.255, 2.809, -13.033], [0.804, 7.052, -13.031], [-1.62, 5.636, -13.03], [-0.004, 5.62, -10.803], [1.617, 2.813, -10.804], [-1.605, 8.432, -10.83], [0.001, 0.02, -10.767], [-3.23, 5.615, -10.765], [-1.615, 2.818, -10.577], [0.008, 9.366, -10.152], [-3.224, 9.348, -10.124], [-1.626, 6.574, -10.12], [3.23, 3.742, -10.085], [1.607, 6.551, -10.084], [0.013, 3.759, -10.095], [-3.231, 9.351, -8.122], [-1.621, 6.561, -8.119], [0.0, 9.357, -8.14], [0.012, 3.754, -8.087], [1.606, 6.558, -8.076], [3.238, 3.732, -8.077], [3.239, 5.617, -7.523], [-1.61, 8.428, -7.522], [-3.24, 5.628, -7.521], [-4.848, 8.415, -7.522], [1.618, 2.801, -7.506], [-0.011, 5.622, -7.505], [-3.241, 5.619, -5.521], [-1.617, 8.42, -5.524], [-1.619, 2.808, -5.518], [-0.004, 5.616, -5.508], [0.004, -0.0, -5.522], [1.62, 2.803, -5.508], [-0.0, 9.354, -4.915], [1.62, 0.935, -4.914], [1.621, 6.552, -4.92], [-1.623, 6.551, -4.915], [3.242, 3.744, -4.92], [-0.001, 3.743, -4.916], [0.0, 9.35, -2.929], [1.619, 0.935, -2.929], [1.619, 6.545, -2.929], [-1.619, 6.545, -2.929], [3.239, 3.74, -2.929], [0.0, 3.74, -2.929], [-3.239, 5.61, -2.296], [-1.619, 8.415, -2.296], [-1.619, 2.805, -2.296], [0.0, 5.61, -2.296], [0.0, 0.0, -2.296], [1.619, 2.805, -2.296], [-3.239, 5.61, -0.316], [-1.619, 8.415, -0.316], [-1.619, 2.805, -0.316], [0.0, 5.61, -0.316], [0.0, 0.0, -0.316], [1.619, 2.805, -0.316], [0.0, 9.35, 0.316], [1.619, 0.935, 0.316], [1.619, 6.545, 0.316], [-1.619, 6.545, 0.316], [3.239, 3.74, 0.316], [0.0, 3.74, 0.316], [0.0, 9.35, 2.296], [1.619, 0.935, 2.296], [1.619, 6.545, 2.296], [-1.619, 6.545, 2.296], [3.239, 3.74, 2.296], [0.0, 3.74, 2.296], [-3.239, 5.61, 2.929], [-1.619, 8.415, 2.929], [-1.619, 2.805, 2.929], [0.0, 5.61, 2.929], [0.0, 0.0, 2.929], [1.619, 2.805, 2.929], [-3.246, 5.608, 4.907], [-1.615, 8.412, 4.905], [-1.618, 2.801, 4.902], [-0.002, 5.6, 4.905], [-0.001, -0.012, 4.907], [1.615, 2.801, 4.905], [-0.002, 9.345, 5.553], [1.619, 0.93, 5.527], [1.62, 6.539, 5.527], [-1.62, 6.541, 5.526], [3.238, 3.736, 5.528], [-0.003, 3.734, 5.545], [3.238, 3.732, 7.496], [1.622, 6.534, 7.495], [-3.232, 9.334, 7.497], [-1.621, 6.544, 7.496], [-0.001, 3.729, 7.522], [-0.012, 9.334, 7.54], [0.002, 5.61, 8.129], [-3.228, 5.592, 8.133], [1.628, 2.793, 8.133], [-0.003, 0.005, 8.136], [-1.635, 8.398, 8.158], [3.23, 5.595, 8.155], [-0.041, 5.61, 10.093], [1.609, 2.747, 10.097], [-3.206, 5.627, 10.099], [-4.814, 8.414, 10.102], [-1.611, 2.793, 10.121], [-1.662, 8.376, 10.156], [-0.009, 9.331, 10.601], [0.009, 3.733, 10.641], [-1.615, 6.521, 10.788], [1.617, 6.528, 10.78], [1.613, 0.93, 10.794], [3.234, 3.725, 10.787], [0.049, 9.358, 12.782], [0.252, 3.882, 12.822], [1.423, 6.702, 12.919], [3.28, 3.435, 12.923], [-1.563, 6.477, 13.097], [1.606, 0.949, 13.108], [-1.127, 3.016, 15.068], [-3.568, 7.222, 15.118], [-1.148, 8.62, 15.169], [1.322, 4.432, 15.277], [3.732, 3.019, 16.192], [1.308, 7.221, 16.191], [1.3, 1.612, 15.962], [-1.132, 5.827, 15.951], [0.089, 3.719, 17.788], [-2.33, 7.931, 17.778], [2.517, 5.117, 17.84], [0.091, 9.327, 17.79], [0.113, 0.925, 18.704], [-2.315, 5.134, 18.701], [2.525, 2.313, 18.822], [0.094, 6.526, 18.82], [-1.116, 3.017, 20.5], [-3.547, 7.222, 20.47], [1.311, 4.419, 20.68], [-1.118, 8.626, 20.66], [3.744, 3.023, 21.492], [1.321, 7.22, 21.491], [1.304, 1.612, 21.491], [-1.122, 5.813, 21.49], [0.093, 3.713, 23.296], [-2.336, 7.921, 23.259], [2.524, 5.116, 23.308], [0.095, 9.324, 23.258]]}, "structure_relaxed_in_r2scan": {"lattice_angstrom": [[4.858, 2.805, 0.0], [-4.858, 8.415, 0.0], [-1.881, 4.437, 40.263]], "species": ["Ag", "Ag", "Sn", "Sn", "Sn", "Sn", "Ag", "Ag", "Ag", "Ag", "Ag", "Ag", "Zn", "Zn", "Zn", "Zn", "Zn", "Zn", "O", "O", "O", "O", "O", "O", "Zn", "Zn", "Zn", "Zn", "Zn", "Zn", "O", "O", "O", "O", "O", "O", "Zn", "Zn", "Zn", "Zn", "Zn", "Zn", "O", "O", "O", "O", "O", "O", "Zn", "Zn", "Zn", "Zn", "Zn", "Zn", "O", "O", "O", "O", "O", "O", "Zn", "Zn", "Zn", "Zn", "Zn", "Zn", "O", "O", "O", "O", "O", "O", "Zn", "Zn", "Zn", "Zn", "Zn", "Zn", "O", "O", "O", "O", "O", "O", "Zn", "Zn", "Zn", "Zn", "Zn", "Zn", "O", "O", "O", "O", "O", "O", "Zn", "Zn", "Zn", "Zn", "Zn", "Zn", "O", "O", "O", "O", "O", "O", "Zn", "Zn", "Zn", "Zn", "Zn", "Zn", "O", "O", "O", "O", "O", "O", "Ag", "Ag", "Sn", "Sn", "Ag", "Ag", "Sn", "Sn", "Ag", "Ag", "Ag", "Ag", "Ag", "Ag", "Ag", "Ag", "Ag", "Ag", "Ag", "Ag", "Sn", "Sn", "Sn", "Sn", "Ag", "Ag", "Ag", "Ag", "Ag", "Ag", "Ag", "Ag", "Ag", "Ag"], "cartesian_positions_angstrom": [[-0.468, 0.748, -15.821], [-2.835, 4.849, -15.824], [1.992, 2.087, -16.001], [-0.446, 6.309, -15.998], [-1.625, 2.81, -13.848], [-4.064, 7.012, -13.612], [-1.645, 8.408, -13.448], [0.827, 4.225, -13.033], [0.776, 1.428, -13.137], [3.221, 2.795, -13.132], [0.785, 7.014, -13.133], [-1.622, 5.58, -13.139], [-0.019, 5.638, -10.868], [1.63, 2.782, -10.868], [-1.613, 8.423, -10.696], [-0.003, 0.032, -10.828], [-3.217, 5.598, -10.829], [-1.608, 2.816, -10.572], [0.026, 9.369, -10.162], [-3.239, 9.344, -10.099], [-1.629, 6.555, -10.098], [3.236, 3.734, -10.097], [1.609, 6.552, -10.098], [0.029, 3.762, -10.11], [-3.24, 9.357, -8.122], [-1.616, 6.545, -8.122], [0.016, 9.362, -8.161], [0.025, 3.758, -8.126], [1.605, 6.558, -8.111], [3.241, 3.726, -8.11], [3.245, 5.617, -7.529], [-1.603, 8.428, -7.524], [-3.241, 5.622, -7.502], [-4.852, 8.412, -7.502], [1.621, 2.806, -7.489], [-0.001, 5.616, -7.489], [-3.238, 5.617, -5.523], [-1.612, 8.421, -5.54], [-1.615, 2.81, -5.54], [0.002, 5.615, -5.512], [0.005, 0.0, -5.523], [1.623, 2.807, -5.512], [0.001, 9.352, -4.905], [1.626, 0.934, -4.908], [1.627, 6.549, -4.91], [-1.618, 6.554, -4.908], [3.245, 3.748, -4.91], [0.0, 3.742, -4.906], [0.0, 9.35, -2.929], [1.619, 0.935, -2.929], [1.619, 6.545, -2.929], [-1.619, 6.545, -2.929], [3.239, 3.74, -2.929], [0.0, 3.74, -2.929], [-3.239, 5.61, -2.296], [-1.619, 8.415, -2.296], [-1.619, 2.805, -2.296], [0.0, 5.61, -2.296], [0.0, 0.0, -2.296], [1.619, 2.805, -2.296], [-3.239, 5.61, -0.316], [-1.619, 8.415, -0.316], [-1.619, 2.805, -0.316], [0.0, 5.61, -0.316], [0.0, 0.0, -0.316], [1.619, 2.805, -0.316], [0.0, 9.35, 0.316], [1.619, 0.935, 0.316], [1.619, 6.545, 0.316], [-1.619, 6.545, 0.316], [3.239, 3.74, 0.316], [0.0, 3.74, 0.316], [0.0, 9.35, 2.296], [1.619, 0.935, 2.296], [1.619, 6.545, 2.296], [-1.619, 6.545, 2.296], [3.239, 3.74, 2.296], [0.0, 3.74, 2.296], [-3.239, 5.61, 2.929], [-1.619, 8.415, 2.929], [-1.619, 2.805, 2.929], [0.0, 5.61, 2.929], [0.0, 0.0, 2.929], [1.619, 2.805, 2.929], [-3.237, 5.611, 4.91], [-1.609, 8.415, 4.905], [-1.609, 2.805, 4.904], [0.006, 5.605, 4.908], [0.007, -0.007, 4.91], [1.623, 2.805, 4.908], [0.005, 9.347, 5.532], [1.627, 0.934, 5.509], [1.628, 6.542, 5.509], [-1.612, 6.544, 5.509], [3.245, 3.74, 5.509], [0.005, 3.738, 5.529], [3.247, 3.74, 7.486], [1.634, 6.537, 7.486], [-3.216, 9.341, 7.488], [-1.606, 6.555, 7.488], [0.008, 3.734, 7.514], [-0.006, 9.336, 7.523], [0.012, 5.614, 8.097], [-3.22, 5.6, 8.087], [1.638, 2.798, 8.098], [0.01, 0.006, 8.088], [-1.621, 8.404, 8.134], [3.242, 5.601, 8.128], [-0.027, 5.614, 10.073], [1.62, 2.758, 10.074], [-3.185, 5.647, 10.056], [-4.786, 8.421, 10.057], [-1.581, 2.811, 10.107], [-1.644, 8.388, 10.159], [0.009, 9.34, 10.586], [0.032, 3.745, 10.625], [-1.6, 6.53, 10.749], [1.637, 6.553, 10.721], [1.627, 0.937, 10.752], [3.266, 3.727, 10.724], [0.256, 9.47, 12.746], [0.353, 3.933, 12.857], [1.37, 6.728, 12.841], [3.285, 3.377, 12.84], [-1.559, 6.335, 13.131], [1.485, 1.042, 13.141], [-1.234, 2.959, 14.929], [-3.585, 7.222, 15.134], [-1.171, 8.617, 15.162], [1.233, 4.386, 15.507], [3.684, 3.035, 16.216], [1.293, 7.186, 16.209], [1.249, 1.601, 16.065], [-1.17, 5.797, 16.045], [0.031, 3.687, 17.91], [-2.37, 7.911, 17.851], [2.486, 5.104, 17.989], [0.054, 9.312, 17.836], [0.066, 0.903, 18.835], [-2.364, 5.107, 18.834], [2.494, 2.28, 18.77], [0.042, 6.52, 18.753], [-1.121, 3.021, 20.698], [-3.537, 7.233, 20.631], [1.312, 4.423, 21.038], [-1.105, 8.637, 20.942], [3.764, 3.034, 21.69], [1.336, 7.242, 21.689], [1.298, 1.619, 21.66], [-1.123, 5.814, 21.66], [0.095, 3.72, 23.588], [-2.335, 7.927, 23.448], [2.552, 5.139, 23.593], [0.102, 9.334, 23.481]]}}, {"contact_face": "(100)", "contact_strains_percent": [-6.8, -6.9], "area_angstrom2": 54.5, "formula": "Ag35O54Sn13Zn54", "electron_barrier_eV": 0.24, "hole_barrier_eV": 2.26, "interface_energy_J_per_m2": 0.81, "rough_electron_barrier_at_the_opposite_face_eV": -0.19, "k_mesh": [6, 4, 1], "largest_force_eV_per_angstrom": 0.075, "relaxation_settled": true, "thickest_mixed_layer_angstrom": 0.0, "contact_atoms": 48, "contact_atoms_over_3.6_angstrom_from_the_semiconductors": 34, "structure_from_the_learned_potential": {"lattice_angstrom": [[4.858, 2.805, 0.0], [-4.858, 8.415, 0.0], [-2.987, 1.953, 40.528]], "species": ["Ag", "Ag", "Ag", "Ag", "Ag", "Ag", "Sn", "Sn", "Sn", "Sn", "Ag", "Ag", "Ag", "Ag", "Ag", "Ag", "Zn", "Zn", "Zn", "Zn", "Zn", "O", "O", "O", "O", "Zn", "O", "O", "Zn", "Zn", "Zn", "Zn", "Zn", "Zn", "O", "O", "O", "O", "O", "O", "Zn", "Zn", "Zn", "Zn", "Zn", "Zn", "O", "O", "O", "O", "O", "O", "Zn", "Zn", "Zn", "Zn", "Zn", "Zn", "O", "O", "O", "O", "O", "O", "Zn", "Zn", "Zn", "Zn", "Zn", "Zn", "O", "O", "O", "O", "O", "O", "Zn", "Zn", "Zn", "Zn", "Zn", "Zn", "O", "O", "O", "O", "O", "O", "Zn", "Zn", "Zn", "Zn", "Zn", "Zn", "O", "O", "O", "O", "O", "O", "Zn", "Zn", "Zn", "Zn", "Zn", "Zn", "O", "O", "O", "O", "O", "O", "Zn", "Zn", "Zn", "Zn", "Zn", "Zn", "O", "O", "O", "O", "O", "O", "Sn", "Sn", "Sn", "Ag", "Ag", "Ag", "Ag", "Ag", "Sn", "Sn", "Ag", "Ag", "Ag", "Ag", "Ag", "Ag", "Ag", "Ag", "Ag", "Ag", "Ag", "Ag", "Sn", "Sn", "Ag", "Ag", "Ag", "Ag", "Ag", "Ag", "Sn", "Sn"], "cartesian_positions_angstrom": [[-1.378, 10.817, -16.721], [-3.793, 9.418, -16.72], [-1.321, 5.128, -15.932], [1.108, 6.527, -15.94], [-1.364, 7.997, -16.168], [1.144, 3.658, -15.579], [-1.282, 2.255, -15.536], [-3.799, 6.608, -16.028], [0.04, 5.617, -13.416], [2.443, 1.421, -13.888], [0.004, 0.02, -13.678], [-2.387, 4.229, -13.141], [2.482, 4.159, -12.936], [0.056, 2.743, -12.943], [0.006, 8.453, -13.19], [-2.444, 7.06, -13.204], [3.236, 5.634, -10.753], [1.618, 8.432, -10.865], [-1.601, 8.398, -10.816], [1.623, 2.813, -10.703], [-4.858, 8.447, -10.855], [3.254, 3.741, -10.096], [1.639, 0.922, -10.176], [-0.006, 9.38, -10.178], [-0.004, 3.732, -10.036], [0.012, 5.612, -10.554], [1.631, 6.588, -10.08], [-1.638, 6.554, -10.104], [3.25, 3.74, -8.096], [0.003, 9.363, -8.167], [1.627, 0.929, -8.155], [1.63, 6.569, -8.078], [-0.002, 3.73, -8.037], [-1.637, 6.561, -8.098], [-0.005, 5.624, -7.52], [0.018, 0.003, -7.535], [1.633, 2.79, -7.518], [-1.608, 8.435, -7.538], [1.606, 8.439, -7.509], [3.228, 5.604, -7.488], [-3.245, 5.622, -5.515], [-1.617, 8.424, -5.537], [-1.622, 2.803, -5.496], [-0.003, 5.618, -5.516], [0.007, -0.001, -5.535], [1.626, 2.797, -5.518], [-0.005, 9.356, -4.914], [1.621, 0.932, -4.916], [1.617, 6.554, -4.915], [-1.621, 6.555, -4.919], [3.245, 3.736, -4.916], [0.006, 3.744, -4.92], [0.0, 9.35, -2.929], [1.619, 0.935, -2.929], [1.619, 6.545, -2.929], [-1.619, 6.545, -2.929], [3.239, 3.74, -2.929], [0.0, 3.74, -2.929], [-3.239, 5.61, -2.296], [-1.619, 8.415, -2.296], [-1.619, 2.805, -2.296], [0.0, 5.61, -2.296], [0.0, 0.0, -2.296], [1.619, 2.805, -2.296], [-3.239, 5.61, -0.316], [-1.619, 8.415, -0.316], [-1.619, 2.805, -0.316], [0.0, 5.61, -0.316], [0.0, 0.0, -0.316], [1.619, 2.805, -0.316], [0.0, 9.35, 0.316], [1.619, 0.935, 0.316], [1.619, 6.545, 0.316], [-1.619, 6.545, 0.316], [3.239, 3.74, 0.316], [0.0, 3.74, 0.316], [0.0, 9.35, 2.296], [1.619, 0.935, 2.296], [1.619, 6.545, 2.296], [-1.619, 6.545, 2.296], [3.239, 3.74, 2.296], [0.0, 3.74, 2.296], [-3.239, 5.61, 2.929], [-1.619, 8.415, 2.929], [-1.619, 2.805, 2.929], [0.0, 5.61, 2.929], [0.0, 0.0, 2.929], [1.619, 2.805, 2.929], [-3.245, 5.602, 4.903], [-1.632, 8.424, 4.89], [-1.61, 2.785, 4.897], [0.007, 5.591, 4.896], [-0.01, 0.007, 4.901], [1.629, 2.806, 4.914], [-0.009, 9.353, 5.524], [1.61, 0.934, 5.554], [1.628, 6.53, 5.522], [-1.612, 6.549, 5.493], [3.241, 3.738, 5.596], [-0.002, 3.727, 5.553], [-0.022, 3.705, 7.523], [-3.273, 9.332, 7.523], [-1.578, 6.576, 7.442], [1.66, 6.503, 7.482], [3.248, 3.744, 7.582], [-0.029, 9.361, 7.483], [1.637, 8.418, 7.988], [0.0, -0.034, 8.228], [0.012, 5.602, 8.094], [1.607, 2.788, 8.162], [-1.633, 8.42, 8.154], [-1.622, 2.809, 8.268], [1.656, 2.815, 10.118], [0.007, 5.614, 10.043], [-3.098, 5.673, 9.891], [-0.05, 11.116, 10.223], [-1.67, 8.404, 10.123], [-1.63, 2.795, 10.295], [0.062, 9.165, 10.752], [-1.584, 6.543, 10.714], [-3.282, 9.337, 10.826], [3.246, 3.709, 10.776], [1.544, 6.674, 10.752], [0.058, 3.789, 10.802], [0.498, 7.771, 12.391], [1.274, 1.236, 12.935], [0.463, 4.071, 12.964], [3.458, 3.07, 13.268], [-1.678, 6.017, 13.108], [-3.946, 7.264, 14.307], [2.729, 5.792, 13.571], [-1.513, 8.676, 14.498], [-0.49, 0.544, 16.171], [-2.922, 4.927, 15.564], [1.94, 1.924, 16.551], [-0.462, 6.317, 15.814], [-0.496, 3.394, 16.086], [1.916, 4.762, 16.131], [-0.394, 8.965, 17.108], [-2.8, 7.516, 17.078], [-1.601, 5.127, 18.217], [0.92, 0.776, 19.157], [-1.415, 7.671, 19.706], [0.896, 3.634, 18.741], [-3.828, 6.281, 19.704], [-1.52, 2.238, 18.778], [0.855, 6.495, 18.478], [3.348, 2.194, 19.302], [-3.243, 5.24, 22.378], [-0.91, 1.218, 21.644], [-0.811, 6.646, 22.382], [1.505, 2.615, 21.668], [-0.852, 9.522, 22.036], [1.505, 5.43, 21.226], [-3.295, 8.146, 21.959], [-0.984, 4.141, 20.977]]}, "structure_relaxed_in_r2scan": {"lattice_angstrom": [[4.858, 2.805, 0.0], [-4.858, 8.415, 0.0], [-2.918, 2.136, 41.335]], "species": ["Ag", "Ag", "Ag", "Ag", "Ag", "Ag", "Sn", "Sn", "Sn", "Sn", "Ag", "Ag", "Ag", "Ag", "Ag", "Ag", "Zn", "Zn", "Zn", "Zn", "Zn", "O", "O", "O", "O", "Zn", "O", "O", "Zn", "Zn", "Zn", "Zn", "Zn", "Zn", "O", "O", "O", "O", "O", "O", "Zn", "Zn", "Zn", "Zn", "Zn", "Zn", "O", "O", "O", "O", "O", "O", "Zn", "Zn", "Zn", "Zn", "Zn", "Zn", "O", "O", "O", "O", "O", "O", "Zn", "Zn", "Zn", "Zn", "Zn", "Zn", "O", "O", "O", "O", "O", "O", "Zn", "Zn", "Zn", "Zn", "Zn", "Zn", "O", "O", "O", "O", "O", "O", "Zn", "Zn", "Zn", "Zn", "Zn", "Zn", "O", "O", "O", "O", "O", "O", "Zn", "Zn", "Zn", "Zn", "Zn", "Zn", "O", "O", "O", "O", "O", "O", "Zn", "Zn", "Zn", "Zn", "Zn", "Zn", "O", "O", "O", "O", "O", "O", "Sn", "Sn", "Sn", "Ag", "Ag", "Ag", "Ag", "Ag", "Sn", "Sn", "Ag", "Ag", "Ag", "Ag", "Ag", "Ag", "Ag", "Ag", "Ag", "Ag", "Ag", "Ag", "Sn", "Sn", "Ag", "Ag", "Ag", "Ag", "Ag", "Ag", "Sn", "Sn"], "cartesian_positions_angstrom": [[-1.424, 10.873, -17.192], [-3.837, 9.458, -17.261], [-1.394, 5.251, -15.863], [1.009, 6.65, -15.866], [-1.51, 8.266, -15.92], [1.144, 3.647, -15.857], [-1.373, 2.414, -16.496], [-3.821, 6.677, -16.302], [0.09, 5.504, -13.447], [2.489, 1.358, -13.583], [0.062, -0.076, -13.35], [-2.348, 4.151, -13.06], [2.508, 4.139, -13.144], [0.06, 2.698, -13.146], [0.066, 8.333, -13.187], [-2.39, 6.948, -13.206], [3.271, 5.587, -10.854], [1.624, 8.438, -10.883], [-1.599, 8.392, -10.877], [1.633, 2.793, -10.771], [-4.852, 8.399, -10.648], [3.239, 3.735, -10.1], [1.647, 0.922, -10.135], [-0.001, 9.326, -10.113], [0.02, 3.718, -10.096], [0.023, 5.62, -10.583], [1.673, 6.564, -10.114], [-1.624, 6.552, -10.101], [3.241, 3.744, -8.11], [0.008, 9.329, -8.132], [1.645, 0.929, -8.138], [1.653, 6.56, -8.13], [0.01, 3.721, -8.107], [-1.628, 6.554, -8.12], [0.015, 5.612, -7.537], [0.015, -0.005, -7.53], [1.632, 2.792, -7.502], [-1.61, 8.414, -7.494], [1.627, 8.415, -7.493], [3.248, 5.606, -7.491], [-3.232, 5.611, -5.515], [-1.612, 8.415, -5.516], [-1.613, 2.805, -5.51], [0.009, 5.612, -5.545], [0.009, -0.002, -5.541], [1.627, 2.801, -5.519], [0.007, 9.354, -4.908], [1.623, 0.932, -4.908], [1.622, 6.543, -4.908], [-1.607, 6.542, -4.91], [3.25, 3.736, -4.91], [0.01, 3.745, -4.912], [0.0, 9.35, -2.929], [1.619, 0.935, -2.929], [1.619, 6.545, -2.929], [-1.619, 6.545, -2.929], [3.239, 3.74, -2.929], [0.0, 3.74, -2.929], [-3.239, 5.61, -2.296], [-1.619, 8.415, -2.296], [-1.619, 2.805, -2.296], [0.0, 5.61, -2.296], [0.0, 0.0, -2.296], [1.619, 2.805, -2.296], [-3.239, 5.61, -0.316], [-1.619, 8.415, -0.316], [-1.619, 2.805, -0.316], [0.0, 5.61, -0.316], [0.0, 0.0, -0.316], [1.619, 2.805, -0.316], [0.0, 9.35, 0.316], [1.619, 0.935, 0.316], [1.619, 6.545, 0.316], [-1.619, 6.545, 0.316], [3.239, 3.74, 0.316], [0.0, 3.74, 0.316], [0.0, 9.35, 2.296], [1.619, 0.935, 2.296], [1.619, 6.545, 2.296], [-1.619, 6.545, 2.296], [3.239, 3.74, 2.296], [0.0, 3.74, 2.296], [-3.239, 5.61, 2.929], [-1.619, 8.415, 2.929], [-1.619, 2.805, 2.929], [0.0, 5.61, 2.929], [0.0, 0.0, 2.929], [1.619, 2.805, 2.929], [-3.245, 5.601, 4.908], [-1.636, 8.421, 4.892], [-1.611, 2.781, 4.898], [0.003, 5.59, 4.901], [-0.016, 0.01, 4.9], [1.63, 2.808, 4.918], [-0.013, 9.356, 5.496], [1.605, 0.933, 5.533], [1.629, 6.525, 5.499], [-1.613, 6.548, 5.483], [3.239, 3.737, 5.591], [-0.004, 3.722, 5.535], [-0.038, 3.696, 7.512], [-3.288, 9.328, 7.505], [-1.592, 6.57, 7.445], [1.653, 6.493, 7.466], [3.243, 3.743, 7.589], [-0.041, 9.362, 7.46], [1.615, 8.409, 7.939], [-0.005, -0.041, 8.21], [0.005, 5.59, 8.052], [1.598, 2.781, 8.126], [-1.646, 8.426, 8.112], [-1.634, 2.805, 8.25], [1.636, 2.813, 10.081], [-0.015, 5.606, 10.006], [-3.156, 5.649, 9.852], [-0.064, 11.103, 10.215], [-1.682, 8.402, 10.085], [-1.671, 2.792, 10.3], [0.036, 9.157, 10.739], [-1.623, 6.533, 10.579], [-3.294, 9.335, 10.794], [3.229, 3.7, 10.724], [1.514, 6.666, 10.708], [0.031, 3.771, 10.755], [0.432, 7.726, 12.387], [1.364, 1.223, 12.899], [0.38, 4.088, 12.901], [3.521, 3.064, 13.272], [-1.803, 6.013, 13.015], [-3.987, 7.255, 14.299], [2.698, 5.755, 13.571], [-1.521, 8.635, 14.536], [-0.487, 0.573, 16.288], [-2.892, 4.958, 15.587], [1.929, 2.001, 16.662], [-0.436, 6.362, 15.995], [-0.51, 3.452, 16.144], [1.915, 4.816, 16.173], [-0.404, 9.02, 17.146], [-2.822, 7.589, 17.043], [-1.631, 5.261, 18.408], [0.889, 0.891, 19.201], [-1.518, 7.914, 19.731], [0.864, 3.773, 18.744], [-3.923, 6.523, 19.746], [-1.529, 2.364, 18.77], [0.821, 6.655, 18.85], [3.233, 2.427, 19.817], [-3.096, 5.148, 22.17], [-0.752, 1.035, 22.365], [-0.67, 6.557, 22.239], [1.666, 2.441, 22.551], [-0.667, 9.382, 22.957], [1.718, 5.186, 21.342], [-3.146, 8.037, 22.223], [-0.655, 3.72, 21.334]]}}], "notes_on_the_results": {"notes": ["at electron barriers under 0.37 eV the Fermi level is inside r²SCAN's own conduction band, whose electrons may hold the barrier up"]}, "run_times": ["structure search with the learned potential PET-MAD, 2 runs (154 to 156 atoms): 605 to 803 s each on 16 vCPUs (AMD EPYC).", "r²SCAN relaxation in our DFT code, 2 runs (154 to 156 atoms): 340 to 581 s each on 16 vCPUs (Intel Xeon).", "r²SCAN single point in our DFT code (154 atoms): 2,964 s on 16 vCPUs (Intel Xeon).", "r²SCAN single point in our DFT code (156 atoms): 553 s on 16 vCPUs (Intel Xeon)."]}